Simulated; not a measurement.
{"formula": "PbZrO3", "space_group": "I4/mcm", "property": "relaxed structure and formation energy", "method": {"name": "r²SCAN", "program": "dft", "known_error": "On oxides and halides in our tests, it missed measured formation enthalpies by 0.07 eV per atom and volumes by 1% on average. Its competing phases and elements may have used any of our builds. Put on one zero, their energies agreed within 0.13 meV per atom in nine of ten, but about one magnetic run in fifty ended in another state."}, "notes": ["The values with spin–orbit coupling rest on a further run, with no atom moved. All the others leave it out. In our tests on four compounds of Pb, formation energies lay 0.12 eV per atom below measured enthalpies on average without the coupling, and 0.03 below with it.", "The hull is built from a list of measured and predicted phases of these elements, in the same method. Most of those were relaxed by a learned potential and then loosely by DFT, which in a few left the potential's cell as it was.", "In our tests the cohesive energies of 22 transition metals missed by 0.4 eV per atom on average, and a compound carries its elements' errors in proportion.", "Without spin–orbit coupling, which lowers free atoms of Tl, Pb, Bi and Po, the cohesive energy is too high.", "A label such as O1 counts that element's sites, in the structure's order.", "The formation energy is relative to fcc Pb, ω-Zr (lower in r²SCAN than its usual form) and O₂ molecules.", "The gap in r²SCAN is typically 20 to 30% too narrow, by our tests.", "With spin–orbit coupling a gap in r²SCAN is usually too narrow, so it needn't be nearer the real one than the gap without."], "caution": "Some of these results are doubtful; see the notes after them.", "structure": {"cell": {"a": 5.807, "c": 8.388}, "sites": [["Pb", "4b", 0, 0.5, 0.25], ["Zr", "4c", 0, 0, 0], ["O", "4a", 0, 0, 0.25], ["O", "8h", 0.1956, 0.6956, 0]], "relaxed_in": "r²SCAN", "before_relaxation": {"source": "a calculated one from the Open Quantum Materials Database", "space_group": "I4/mcm", "cell": {"a": 5.821, "c": 8.426}, "sites": [["Pb", "4b", 0, 0.5, 0.25], ["Zr", "4c", 0, 0, 0], ["O", "4a", 0, 0, 0.25], ["O", "8h", 0.1928, 0.6928, 0]]}}, "values": {"formation_energy_eV_per_atom": -2.688, "energy_above_hull_meV_per_atom": 56, "cohesive_energy_eV_per_atom": 6.09, "band_gap_eV": 2.56, "gap_is_direct": false, "least_direct_gap_eV": 2.73, "density_g_per_cm3": 8.14, "volume_Å3_per_atom": 14.14, "magnetic_order": "none", "formation_energy_with_spin_orbit_eV_per_atom": -2.622, "band_gap_with_spin_orbit_eV": 2.22, "least_direct_gap_with_spin_orbit_eV": 2.39, "dimensions_of_bonding": 3, "is_polar": false, "nearest_neighbours_Å": {"Zr–O": 2.1, "Pb–O": 2.64}, "neighbours": {"Pb": "8 O (4 at 2.64 and 4 at 2.90 Å) [4 more O at 3.26 Å]", "Zr": "6 O at 2.10 Å [ZrO₆ octahedron]", "O1": "2 Zr at 2.10 Å (180° apart) and 4 Pb at 2.90 Å", "O2": "2 Zr at 2.10 Å (155° apart) and 2 Pb at 2.64 Å"}, "shortest_distances_of_other_pairs_Å": {"Pb–Zr": 3.58}, "lowest_mixture_of_other_formulas": [{"formula": "ZrO2", "space_group": "P2_1/c", "share_of_atoms": 0.6, "formation_energy_eV_per_atom": -3.742, "structure_is_from": "the Materials Project"}, {"formula": "PbO", "space_group": "P4/nmm", "share_of_atoms": 0.4, "formation_energy_eV_per_atom": -1.248, "structure_is_from": "the Materials Project"}], "energy_above_that_mixture_meV_per_atom": 56}, "measured": ["Measured on PbZrO3 (Pbam): density 8.3 g/cm³.", "Measured on ZrPbO3 (Pbam): volume 14.27 Å³/atom (100 K, diffraction)."], "notes_on_the_results": {"notes": ["A learned potential took the relaxation's first steps, and DFT finished it. Its relaxation looked for no distortion of lower symmetry, except any that an order of spins or orbitals brings. A separate calculation of its harmonic phonons, in the same method, gave an imaginary mode. That may mean that the crystal would distort at 0 K. These values are for the structure as given.", "Through its 8 O, Pb shares edges with 6 Pb and 8 Zr, and corners with 4 Pb. Through its 6 O, Zr shares edges with 8 Pb, and corners with 6 Zr (Zr–O–Zr 155 to 180°).", "Another structure of this formula, a measured one (COD 2003071) in space group Pbam, lies 22 meV per atom below the crystal. That structure has a formation energy of −2.710 eV per atom and 14.4 Å³ per atom, and is listed with 40 atoms in its primitive cell. On its own mesh of k-points, that structure's gap is 3.3 eV in r²SCAN.", "No moments survive from a start with parallel spins.", "The band gap is indirect, from the zone-boundary point k = (0, 0, 1) to the zone-boundary point k = (0.5, 0.5, 0). The least direct gap lies at the zone-boundary point k = (0.5, 0.5, 0). Here k is in the reciprocal axes of the conventional cell."]}, "run_times": {"relaxation_and_ground_state": ["The learned potential PET-MAD, first guess at the structure, which DFT may not use (10 atoms): 14 s on 4 vCPUs (AMD EPYC).", "r²SCAN single point, 3 runs (10 atoms): from 4 s (75 k-points) to 9 s (7×7×7 k-mesh) on 4 vCPUs, summing to 18 s.", "r²SCAN relaxation (10 atoms, 75 k-points, 5 steps): 10 s on 4 vCPUs (Intel Xeon).", "r²SCAN single point with band energies, 2 runs (10 atoms, 75 k-points): 4 s (bands at 18 k-points) and 10 s (bands at 61 k-points) on 4 vCPUs (AMD EPYC).", "r²SCAN+SOC single point with band energies (10 atoms, 75 k-points, bands at 9 k-points): 10 s on 4 vCPUs (AMD EPYC).", "r²SCAN+SOC single point with band energies (10 atoms, 75 k-points, with a search for the band edges over many further k-points): 8 s on 16 vCPUs (AMD EPYC).", "Together these used 6.5 vCPU-minutes."]}}